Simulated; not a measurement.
{"formula": "HfTa4Fe5", "space_group": "P4/mmm", "property": "electric field gradients and quadrupole couplings", "method": {"name": "r²SCAN", "program": "dft", "known_error": "In our tests on 74 crystals, none a known magnet or with a U, 83 quadrupole couplings lay typically 10% from the measured ones, but small ones can be far off, and in four salts with nearly degenerate d orbitals Fe's Mössbauer splittings were mostly 1.6 to 3 times too large."}, "notes": ["The gradients are for atoms at rest. Vzz is the tensor's principal value of largest size. A coupling is the size of eQVzz/h, for the isotope's tabulated quadrupole moment Q (Stone, IAEA, INDC(NDS)-0833, 2021). A site's number counts its element's sites in the structure's order.", "Spin–orbit coupling is left out, which can move the gradients at and beside Hf and Ta. In our tests it moved some heavy elements' by next to nothing, and Bi's in Bi₂Se₃ by over half.", "The gradients are those of the magnetic state, whose order, uneven filling of the orbitals or slight distortion can give a site a gradient or an asymmetry that the structure's symmetry forbids. Where it makes a site's atoms differ, the largest is given. An NQR line leaves out the hyperfine field of that order, which would split it.", "The remaining notes are on the crystal's structure and ground state.", "r²SCAN puts the magnetic metals Cr, Fe and Co too low in energy beside many of their compounds, so one that has been made can seem unstable, most of all where that element is among its competing phases.", "r²SCAN can give a metal moments that are too large, or that the real one lacks, and can choose the wrong order."], "structure": {"cell": {"a": 3.075, "c": 15.426}, "sites": [["Hf", "1a", 0, 0, 0], ["Ta", "2g", 0, 0, 0.2025], ["Ta", "2g", 0, 0, 0.4011], ["Fe", "1d", 0.5, 0.5, 0.5], ["Fe", "2h", 0.5, 0.5, 0.1086], ["Fe", "2h", 0.5, 0.5, 0.3031]], "relaxed_in": "r²SCAN", "starting_structure": "a calculated one from the Alexandria database"}, "values": {"sites": {"Hf": {"Vzz_1e21_V_per_m2": -6.18, "asymmetry": 0.0, "Vzz_axis": "along c", "isotope": "177Hf", "quadrupole_coupling_size_MHz": 503, "highest_NQR_line_MHz": 108}, "Ta1": {"Vzz_1e21_V_per_m2": 1.38, "asymmetry": 0.0, "isotope": "181Ta", "quadrupole_coupling_size_MHz": 106, "highest_NQR_line_MHz": 22.6}, "Ta2": {"Vzz_1e21_V_per_m2": 0.66, "asymmetry": 0.0, "isotope": "181Ta", "quadrupole_coupling_size_MHz": 51.0, "highest_NQR_line_MHz": 10.9}, "Fe1": {"Vzz_1e21_V_per_m2": -0.21, "asymmetry": 0.0}, "Fe2": {"Vzz_1e21_V_per_m2": 0.64, "asymmetry": 0.0}, "Fe3": {"Vzz_1e21_V_per_m2": -0.7, "asymmetry": 0.0}}}, "ground_state": {"method": "r²SCAN", "program": "dft", "energy_above_hull_meV_per_atom": 71, "magnetic_order": "ferromagnetic"}, "notes_on_the_results": {"notes": ["At Ta1, Ta2, Fe1, Fe2 and Fe3, a coarser mesh of k-points may change the gradient by up to a quarter, or by 0.04 × 10²¹ V/m² where it is small."]}, "run_times": {"this_property": ["r²SCAN single point with electric field gradients, 2 runs (10 atoms, spin-polarised): 63 s (1,350 k-points) and 81 s (2,888 k-points) on 16 vCPUs (AMD EPYC)."]}}